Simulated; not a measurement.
{"formula": "Rb2UTaO6", "space_group": "Fm-3m", "property": "magnetic ground state among collinear orders", "method": {"name": "r²SCAN+U (U = 1 eV on uranium)", "program": "dft", "known_error": "On oxides and halides of Ce and uranium we have tested it on only two measured magnets, which are too few to give its error."}, "notes": ["The moments are spins alone, and a site's is that within a sphere whose radius is about 0.4 of its atom's shortest bond.", "The values with spin–orbit coupling rest on a further run, with no atom moved and the spins started along c. All the others leave it out. A small change in an actinide's spin doesn't show that the coupling matters little.", "The moments on uranium are the spins alone, without the orbital moment, which opposes the spin and is usually as large or larger. The real moments on uranium, and their order, may be quite different, or they may vanish.", "In our tests on UO₂, CeO₂ and CeF₃, the gap in r²SCAN+U was about 1 to 3 eV too narrow (against the measured gaps in Chen and Kaltsoyannis, J. Phys. Chem. C 126, 11426, 2022; Lukens et al., Chemical Science, 2023; and Itoh et al., Journal of Luminescence, 2009).", "With spin–orbit coupling a gap in r²SCAN+U is usually too narrow, so it needn't be nearer the real one than the gap without."], "caution": "Some of these results are doubtful; see the notes after them.", "structure": {"cell": {"a": 8.371}, "sites": [["Rb", "8c", 0.25, 0.25, 0.25], ["U", "4a", 0, 0, 0], ["Ta", "4b", 0.5, 0.5, 0.5], ["O", "24e", 0.2601, 0, 0]], "relaxed_in": "r²SCAN+U (U = 1 eV on uranium)", "starting_structure": "a calculated one from the Alexandria database"}, "values": {"magnetic_order": "antiferromagnetic", "kind_of_order_is_decided_in_this_method": true, "net_moment_μB_per_formula_unit": 0.0, "site_moments_μB": {"U": [0.92, -0.92]}, "with_spin_orbit": {"sizes_of_spin_moments_μB": {"U": 0.85}}, "without_it_on_the_same_k_points": {"sizes_of_spin_moments_μB": {"U": 0.92}}, "list_of_orders": [{"order": "the ground state's order (spins opposed in half of the U–U pairs at 5.92 Å)", "energy_meV_per_magnetic_atom": -1.4}, {"order": "spins opposed in 2/3 of the U–U pairs at 5.92 Å", "energy_meV_per_magnetic_atom": -0.3}, {"order": "parallel spins", "energy_meV_per_magnetic_atom": 0}, {"order": "no moments", "energy_meV_per_magnetic_atom": 894}]}, "ground_state": {"method": "r²SCAN+U", "program": "dft", "energy_above_hull_meV_per_atom": 12}, "notes_on_the_results": {"notes": ["By their coarse meshes of k-points, the list's energies can be several meV off.", "Spins are opposed in half of the U–U pairs at 5.92 Å and in all at 8.37 Å. The spins form alternating (111) layers, 4.8 Å apart.", "This is the lowest state found from four collinear starts. The list's distances and energies, per U, are from rougher runs with fewer k-points, on the structure relaxed from parallel spins. With the full k-points, and relaxed only where that promised a gain, this state lies 1.3 meV per U below parallel spins. Relaxing this order promised next to no gain, so its structure is the one to which the parallel start relaxed. In the list, the state at +894 is a metal.", "The electrons with a U may settle in several states, and this is the lowest that a search found in this cell."]}}